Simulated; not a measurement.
{"formula": "BaCuSeF", "space_group": "P4/nmm", "property": "point defect", "of": {"defect": "Cu on Ba's site"}, "method": {"name": "r²SCAN supercell at one k-point, searched from several starting structures in PBEsol, relaxed in VASP, given its energies by single points in our DFT code, corrected for its size, and set against HSE06's band edges", "program": "VASP 6.6.1 for the supercells' structures, with our DFT code for their energies, our DFT code for the band edges and the permittivity, and pydefect 0.10.1 for the correction", "known_error": "This sort of defect wasn't checked systematically, but donors' levels deeper than 0.1 eV were 0.4 eV from measured ones on average, and anion vacancies' 0.6 eV; formation energies were 0.5 eV off for Schottky and Frenkel pairs, nearly all in halides, and a like calculation of neutral oxygen vacancies was 0.8 eV off. All those tests but the oxygen vacancies' had VASP's energies for the supercells, and not our DFT code's. The cells weren't relaxed again in our DFT code, which would usually change the energies only slightly. A capture's relaxation and emission peak are more sensitive to that."}, "notes": ["Charges from +1 to −3 were calculated, in a supercell of 64 atoms whose images lie 11.9 Å apart. There, at one mean-value k-point, away from Γ, VASP relaxed 13 defect structures with PBEsol, and then, with r²SCAN, the best at each charge that the defect held. A relaxation stops, often at its first step in the second functional, once it is predicted to gain under 4 meV more in the first or 8 meV in the second, and that gain is counted. One that runs out of steps may have up to 50 meV left. The size correction (after Kumagai and Oba) uses a static permittivity of 12.3 to 13.3 by axis.", "Where Cu has a partly filled d or f shell, its levels are less sure, since r²SCAN misplaces such a shell.", "The remaining notes are on the crystal's structure and ground state.", "r²SCAN puts Cu's and Ag's filled d levels too high, so such a compound's gap is typically 0.6 to 1.1 eV too narrow, and can close."], "values": {"host_band_gap_eV": 2.55, "stable_charges": [0, -1, -2, -3], "transition_levels": [{"charges": "0/-1", "above_valence_band_eV": null, "below_conduction_band_eV": null}, {"charges": "-1/-2", "above_valence_band_eV": 1.42, "below_conduction_band_eV": 1.13}, {"charges": "-2/-3", "above_valence_band_eV": 1.65, "below_conduction_band_eV": 0.9}], "formation_energy_with_fermi_level_at_valence_band_top_eV": {"0": null, "-1": 2.97, "-2": 4.39, "-3": 6.04}, "formation_energy_with_fermi_level_in_mid_gap_eV": 1.7, "growth_for_these_energies": {"favours_the_defect": "most", "chemical_potentials_from_elements_at_0_K_eV": {"Cu": 0.0, "Ba": -4.51}, "in_equilibrium_with": ["solid BaF₂ from the Materials Project", "solid Cu₃Se₂ from the Materials Project"]}, "opposite_growth": {"chemical_potentials_from_elements_at_0_K_eV": {"Cu": 0.0, "Ba": -4.09}, "in_equilibrium_with": ["elemental Cu", "solid BaF₂ from the Materials Project", "solid BaSe from the Materials Project"], "adds_to_formation_energy_eV": 0.42}, "unpaired_electrons": {"-1": 0, "-2": 1, "-3": 0}, "capture_of_a_carrier": {"charge_before": -2, "captures": "hole", "zero_phonon_line_eV": 1.42, "relaxation_energy_eV": 0.2, "mean_phonon_energy_meV": null, "huang_rhys_factor": null, "classical_barrier_to_nonradiative_capture_eV": null, "emission_peak_if_radiative_eV": 1.22, "emission_width_at_300_K_eV": 0.24}}, "structure": {"origin_choice": 2, "cell": {"a": 4.221, "c": 9.17}, "sites": [["Ba", "2c", 0.25, 0.25, 0.3288], ["Cu", "2a", 0.75, 0.25, 0], ["Se", "2c", 0.25, 0.25, 0.8483], ["F", "2b", 0.75, 0.25, 0.5]], "relaxed_in": "r²SCAN", "starting_structure": "a calculated one from the Materials Project"}, "ground_state": {"method": "r²SCAN", "program": "our DFT code", "energy_above_hull_meV_per_atom": 0, "magnetic_order": "none"}, "notes_on_the_results": {"notes": ["Aligned by the mean electrostatic potential, HSE06's valence-band top lies 0.64 eV below r²SCAN's, and its conduction-band bottom 0.16 eV above r²SCAN's, whose gap is 1.75 eV with the supercell's settings. Unless it is said below, a deep level stays put while those edges move, so its depth changes by that edge's shift.", "The formation energies and levels are from single points in our DFT code with r²SCAN, at the same k-point, on the structures that VASP relaxed: the perfect cell's and the defect's at charges of −1, −2 and −3. The elements' energies are our DFT code's too, as the chemical potentials are. The structures, the spins, the orbitals that decide which states count, the band masses and the relaxation that follows a capture are VASP's. So are r²SCAN's own gap and band edges above.", "At a charge of −1, it has 4 F at 1.99 to 2.25 Å, where Ba had 4 F at 2.63 Å and 4 Se at 3.40 Å (of which 4 Se are now 4.16 to 4.22 Å away), and lies 1.3 Å off the site. At a charge of −2, with one unpaired electron and 52% of the atoms' spin on four Cu, it has 1 F at 2.21 Å, 4 Cu at 2.46 to 2.69 Å and 2 Se at 2.68 to 2.86 Å, where Ba had 4 F at 2.63 Å and 4 Se at 3.40 Å (of which 2 Se are now 3.97 to 4.11 Å away and 3 F are now 3.26 to 4.01 Å away), and lies 1.2 Å off the site, and one Cu atom has moved 1.7 Å towards the defect's site. At a charge of −3, it has 2 F at 2.12 to 2.54 Å, 3 Cu at 2.40 to 2.43 Å and 2 Se at 3.53 to 3.59 Å, where Ba had 4 F at 2.63 Å and 4 Se at 3.40 Å (of which 2 Se are now 3.94 to 4.06 Å away and 2 F are now 2.89 to 3.20 Å away), and lies 0.5 Å off the site, and 3 Cu atoms have moved 1.3 to 1.7 Å towards the defect's site.", "At a charge of −2 the defect can capture a hole from the valence-band top, which frees 1.42 eV. The atoms then rearrange, by 24.7 amu^½ Å in mass-weighted distance, and give 0.20 eV to phonons, so the emission peaks at 1.22 eV. Of that relaxation, 0.18 eV is the correction for the cell's size, mostly for the ions' polarisation beyond it. The motion and its forces are only those within the cell. An atom moves by 1.5 Å or more, so that distance is too long if a like site lies nearer. They relax too little within the cell for the phonons' energy to be told from noise, but by a classical estimate the band is 0.24 eV wide at half its height at 300 K. As it came, that energy is 61 meV, for a Huang–Rhys factor of 3.3, which is only for information. The two states' parabolas cross 1.8 eV up, which is the classical barrier to capture without light. Any error in HSE06's gap passes into these energies. One pair of parabolas doesn't describe so long a move, so the phonons' energy, the Huang–Rhys factor and the barrier can't be trusted. With so little relaxation the barrier can't be told from noise either. In our tests in GaN, this method's emission peaks were 0.15 to 0.9 eV too low.", "F₂ is taken as no richer than at 1000 K and 1 bar, and all else is at 0 K. With the Fermi level near enough to the conduction-band bottom its energy is below zero, so it would form until it had pushed the Fermi level back.", "The charge −2 is stable by only 0.11 eV, which is within this method's error, so it may not be stable at all. Places off the site weren't searched at a charge of −1, and so small an ion may lie lower at one. Only the nearest neighbours are listed, so longer bonds may be left out. HSE06 often makes so wide a gap too narrow, by a few tenths of an eV or, in the widest, by over 2 eV, so levels may lie further from one edge or both than is given, and one just inside the true gap may be missed. The edges' error also passes into the formation energies of charged states, and of those with a shallow or localised carrier.", "At some charges this defect may be lower with a carrier that traps itself beside it, since such a trap wasn't sought at every charge. So the values that this is likeliest to change aren't given, and the others are for the structures that were found."]}, "run_times": {"this_property": ["Our DFT code, r²SCAN single point, 5 runs: from 8 s (8 atoms, 64 k-points) to 93 s (64 atoms, 1 k-point, spin-polarised, charged cell) on 4 vCPUs, summing to 4.1 min.", "Our DFT code, HSE06 single point (8 atoms, 64 k-points): 27 s on 16 vCPUs (AMD EPYC).", "Our DFT code, r²SCAN single point with band energies (8 atoms, 128 k-points, bands at 4 k-points): 11 s on 4 vCPUs (AMD EPYC).", "Our DFT code, r²SCAN DFPT Γ-point phonons, permittivity and Born charges with their ground state (8 atoms, 100 k-points, further k-points of its own for the field's response): 45 s on 16 vCPUs (AMD EPYC).", "pydefect, finite-size charge corrections, 16 runs: 2 to 4 s each on 4 vCPUs, summing to 43 s.", "Its runs, timed or not, include those on the perfect crystal, and any on an element, but not those behind its hull of competing phases."]}}